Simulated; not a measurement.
{"formula": "HgInCl", "space_group": "I4/mmm", "property": "electric field gradients and quadrupole couplings", "method": {"name": "r²SCAN+rVV10", "program": "dft", "known_error": "These runs use's own PAW data, which differ from the ground state's."}, "notes": ["The gradients are for atoms at rest. Vzz is the tensor's principal value of largest size. A coupling is the size of eQVzz/h, for the isotope's tabulated quadrupole moment Q (Stone, IAEA, INDC(NDS)-0833, 2021).", "Spin–orbit coupling is left out, which can move the gradients at and beside Hg and In. In our tests it moved some heavy elements' by next to nothing, and Bi's in Bi₂Se₃ by over half.", "We haven't compared a gradient at Hg with measurement, so the known error doesn't cover it."], "caution": "Some of these results are doubtful; see the notes after them.", "values": {"sites": {"Hg": {"Vzz_1e21_V_per_m2": 17.5, "asymmetry": 0.0, "Vzz_axis": "along c", "isotope": "201Hg", "quadrupole_coupling_size_MHz": 164, "highest_NQR_line_MHz": 81.9}, "In": {"Vzz_1e21_V_per_m2": -6.7, "asymmetry": 0.0, "isotope": "115In", "quadrupole_coupling_size_MHz": 125, "highest_NQR_line_MHz": 20.8}, "Cl": {"Vzz_1e21_V_per_m2": 0.24, "asymmetry": 0.0, "isotope": "35Cl", "quadrupole_coupling_size_MHz": 0.475, "highest_NQR_line_MHz": 0.237}}}, "structure": {"cell": {"a": 4.298, "c": 17.833}, "sites": [["Hg", "4c", 0, 0.5, 0], ["In", "4e", 0, 0, 0.1526], ["Cl", "4e", 0, 0, 0.3112]], "relaxed_in": "r²SCAN+rVV10", "starting_structure": "a calculated one from the Alexandria database"}, "ground_state": {"method": "r²SCAN+rVV10", "program": "dft", "energy_above_hull_meV_per_atom": 33, "magnetic_order": "none"}, "notes_on_the_results": {"notes": ["At In and Cl, a coarser mesh of k-points may change the gradient by up to a quarter, or by 0.04 × 10²¹ V/m² where it is small.", "The remaining notes are on the crystal's structure and ground state.", "The crystal's relaxation began in space group C2/m with 6 atoms in the primitive cell, and ended within 0.03 Å of the higher symmetry of space group I4/mmm."]}, "run_times": {"this_property": ["r²SCAN+rVV10 single point with electric field gradients (6 atoms, 2,527 k-points): 47 s on 4 vCPUs (Intel Xeon).", "r²SCAN+rVV10 single point with electric field gradients on a coarser k-mesh as a check (6 atoms, 1,125 k-points): 60 s on 4 vCPUs (Intel Xeon).", "Together these used 7.1 vCPU-minutes."]}}